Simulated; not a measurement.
{"formula": "SrAs2", "space_group": "Pnma", "property": "band gap", "method": {"name": "HSE06, without phonons or spin–orbit coupling", "program": "dft", "known_error": "In our tests HSE06 closed several narrow gaps, of up to 0.3 eV, and an optical one of 0.75 eV. A zero can also be false where the real crystal has a lower symmetry."}, "structure": {"cell": {"a": 7.14, "b": 3.842, "c": 11.178}, "sites": [["Sr", "4c", 0.1885, 0.25, 0.124], ["As", "4c", 0.1404, 0.25, 0.4129], ["As", "4c", 0.1672, 0.25, 0.835]], "relaxed_in": "r²SCAN+rVV10", "starting_structure": "a calculated one from the Alexandria database"}, "values": {"band_gap_eV": 0.0}, "ground_state": {"method": "r²SCAN+rVV10", "program": "dft", "energy_above_hull_meV_per_atom": 26, "band_gap_eV": 0.0, "magnetic_order": "none"}, "notes_on_the_results": {"notes": ["The valence and conduction bands overlap, by at least 0.07 eV."]}, "run_times": {"this_property": ["HSE06 single point with band energies (12 atoms, 48 k-points, bands at 6 k-points): 30 s on 16 vCPUs (AMD EPYC)."]}}